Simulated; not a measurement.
{"formula": "C11H13N5", "space_group": "P-1", "property": "orbital make-up of the electronic states", "method": {"name": "r²SCAN+rVV10, with Löwdin's projections of the states", "program": "our DFT code", "known_error": "In our tests on 61 crystals, our DFT code and VASP agreed within 0.05 eV on a centre and 1 point on a share nine times in ten, but another choice of orbitals often changes a share by 10 to 60% of itself, and typically moves a centre by 0.1 eV, or by 0.3 for an early metal's d and 0.7 for a metal's p."}, "notes": ["Our DFT code projects the states on free atoms' orbitals, made orthogonal by Löwdin's method, and our own script averages over energy, so counts and shares are approximate.", "A shell's centre is the mean energy of the middle 80% of its filled states, over all its element's atoms, and its marks are the means around their 10% and 90% points. Its count includes its share of the bonds, so a formally empty shell has one too.", "What a shell has below the lowest energy that is counted, as in the 2s bands of N, O and F, is left out, so its count can be short.", "Energies are from the valence-band top, and states are counted down to −12 eV. A shell may have gaps between its marks, so its centre is a mean and needn't be a level. Weight in a distant band can pull a mark far out, and the centre too.", "The shares of the highest filled and the lowest empty state are means over any states that are degenerate with them. Those within 0.3 eV can differ, since a flatter band nearby can outweigh that state.", "The rest of the states lies in shells that aren't named, such as most elements' outer s, or in no orbital, as between the atoms.", "The remaining notes are on the crystal's structure and ground state.", "In a crystal of molecules, the gap in r²SCAN+rVV10 was typically 35 to 45% narrower than by G₀W₀ in our tests."], "structure": {"cell": {"a": 8.43, "b": 8.579, "c": 8.878, "alpha": 108.96, "beta": 97.17, "gamma": 112.11}, "sites": [["C", "2i", 0.0233, 0.3468, 0.2513], ["C", "2i", 0.0638, 0.248, 0.772], ["C", "2i", 0.0745, 0.1027, 0.8316], ["C", "2i", 0.2294, 0.3214, 0.4244], ["C", "2i", 0.2376, 0.1724, 0.961], ["C", "2i", 0.3323, 0.8398, 0.6379], ["C", "2i", 0.3634, 0.6777, 0.2027], ["C", "2i", 0.374, 0.2306, 0.0676], ["C", "2i", 0.3814, 0.0076, 0.6322], ["C", "2i", 0.4114, 0.9666, 0.17], ["C", "2i", 0.465, 0.7084, 0.8049], ["H", "2i", 0.0397, 0.9511, 0.1218], ["H", "2i", 0.0609, 0.8128, 0.3257], ["H", "2i", 0.0665, -0.0138, 0.7272], ["H", "2i", 0.0668, 0.3636, 0.8729], ["H", "2i", 0.1738, 0.2982, 0.7202], ["H", "2i", 0.2193, 0.7083, 0.5645], ["H", "2i", 0.2259, 0.6285, 0.134], ["H", "2i", 0.2924, 0.9066, 0.0681], ["H", "2i", 0.3213, 0.0569, 0.555], ["H", "2i", 0.3445, 0.655, 0.8438], ["H", "2i", 0.3695, 0.6532, 0.3156], ["H", "2i", 0.4273, 0.6071, 0.1259], ["H", "2i", 0.455, 0.6009, 0.6908], ["N", "2i", 0.0738, 0.6815, 0.8715], ["N", "2i", 0.1235, 0.3925, 0.3966], ["N", "2i", 0.3297, 0.2697, 0.4681], ["N", "2i", 0.4629, 0.8597, 0.7621], ["N", "2i", 0.4588, 0.8747, 0.2476]], "relaxed_in": "r²SCAN+rVV10", "starting_structure": "a measured one from the Crystallography Open Database"}, "values": {"filled_shells": {"C 2p": {"electrons_per_atom": 2.8, "centre_eV": -4.78, "lower_mark_eV": -9.1, "upper_mark_eV": -1.1}, "H 1s": {"electrons_per_atom": 0.7, "centre_eV": -5.64, "lower_mark_eV": -10.0, "upper_mark_eV": -2.7}, "N 2p": {"electrons_per_atom": 3.5, "centre_eV": -4.0, "lower_mark_eV": -9.7, "upper_mark_eV": -0.4}}, "shares_within_0.3_eV_of_the_valence_band_top_percent": {"N 2p": 94, "C 2p": 4, "the rest": 1}, "shares_within_0.3_eV_of_the_conduction_band_bottom_percent": {"C 2p": 54, "N 2p": 33, "H 1s": 6, "the rest": 7}, "shares_of_the_highest_filled_state_percent": {"N 2p": 95, "C 2p": 4, "the rest": 1}, "shares_of_the_lowest_empty_state_percent": {"C 2p": 54, "N 2p": 33, "H 1s": 6, "the rest": 7}}, "ground_state": {"method": "r²SCAN+rVV10", "program": "our DFT code", "energy_above_hull_meV_per_atom": 290, "magnetic_order": "none"}, "notes_on_the_results": {"notes": ["The remaining notes are on the crystal's structure and ground state.", "Its volume ends 6% smaller than in the measured structure from which it began. The calculation leaves out thermal and zero-point expansion."]}, "run_times": {"this_property": ["Our DFT code, r²SCAN+rVV10 single point with density of states (58 atoms, 48 k-points, 448-point k-mesh for the density of states): 2.0 min on 16 vCPUs (AMD EPYC)."]}}